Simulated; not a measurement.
{"formula": "In3AsSe6", "space_group": "P-1", "property": "electronic permittivity and Born charges", "method": {"name": "HSE06 perturbation theory, with the ions held, on the structure from r²SCAN+rVV10", "program": "dft", "known_error": "In our tests of HSE06 on 19 crystals without moments, the electronic permittivity was typically 2% from the measured one, and at worst 35% too low."}, "notes": ["Those differ slightly, which adds to the error of any difference between the runs, and can by itself fail a check.", "The indices and the reflectance, at normal incidence, hold well below the gap and above the vibrations, and the polarisability is by Clausius and Mossotti's relation. A single permittivity is a mean over directions, and the single index and the reflectance follow from the mean electronic permittivity. The principal indices are listed lowest first, and the birefringence is their spread.", "Tensors have x along a and y in the plane of a and b, and a Born tensor is that of the atom at its site's listed position, with a row for each direction of the field. An element's sites are numbered in the structure's order.", "The structure's stability wasn't tested in HSE06."], "caution": "Some of these results are doubtful; see the notes after them.", "structure": {"cell": {"a": 4.043, "b": 11.41, "c": 12.851, "alpha": 108.5, "beta": 92.4, "gamma": 102.27}, "sites": [["In", "2i", 0.0411, 0.1721, 0.1185], ["In", "2i", 0.2369, 0.6769, 0.2775], ["In", "2i", 0.347, 0.6409, 0.6429], ["As", "2i", 0.1261, 0.0899, 0.7663], ["Se", "2i", 0.0459, 0.192, 0.3383], ["Se", "2i", 0.2651, 0.5461, 0.4054], ["Se", "2i", 0.2572, 0.9506, 0.0939], ["Se", "2i", 0.2898, 0.3358, 0.8579], ["Se", "2i", 0.2704, 0.9144, 0.3806], ["Se", "2i", 0.3694, 0.6657, 0.8599]], "relaxed_in": "r²SCAN+rVV10", "starting_structure": "a calculated one from the Alexandria database"}, "values": {"electronic_permittivity": 8.21, "refractive_index": 2.87, "principal_refractive_indices": [2.738, 2.858, 2.995], "birefringence": 0.256, "reflectance_below_the_gap": 0.233, "electronic_polarisability_Å3_per_formula_unit": 46.0, "electronic_permittivity_tensor": [[8.19, -0.15, -0.04], [-0.15, 8.91, -0.19], [-0.04, -0.19, 7.53]], "born_charges_e": [{"site": "In1", "mean": 3.18, "tensor": [[3.42, -0.15, 0.07], [-0.31, 2.56, 0.31], [0.25, 0.49, 3.57]]}, {"site": "In2", "mean": 2.77, "tensor": [[2.98, -0.16, -0.16], [-0.27, 4.0, -1.45], [0.1, -1.23, 1.32]]}, {"site": "In3", "mean": 3.77, "tensor": [[4.14, -0.2, -0.07], [-0.05, 3.27, 0.97], [-0.05, 0.87, 3.9]]}, {"site": "As", "mean": 3.31, "tensor": [[3.39, -0.17, -0.07], [-0.02, 4.14, 0.01], [-0.53, -0.7, 2.41]]}, {"site": "Se1", "mean": -2.38, "tensor": [[-2.33, 0.3, 0.09], [0.19, -2.96, -0.88], [0.07, -0.69, -1.86]]}, {"site": "Se2", "mean": -2.59, "tensor": [[-2.02, 0.2, 0.03], [0.22, -3.18, 0.42], [-0.07, 0.27, -2.58]]}, {"site": "Se3", "mean": -2.35, "tensor": [[-2.23, -0.09, 0.47], [-0.05, -1.91, 0.56], [0.24, 0.56, -2.93]]}, {"site": "Se4", "mean": -1.84, "tensor": [[-2.18, -0.08, 0.12], [-0.06, -2.56, -0.22], [0.02, 0.06, -0.77]]}, {"site": "Se5", "mean": -1.73, "tensor": [[-2.55, 0.39, -0.41], [0.42, -1.55, 0.65], [-0.14, 0.83, -1.08]]}, {"site": "Se6", "mean": -2.14, "tensor": [[-2.62, -0.05, -0.06], [-0.07, -1.82, -0.36], [0.12, -0.46, -1.98]]}]}, "ground_state": {"method": "r²SCAN+rVV10", "program": "dft", "energy_above_hull_meV_per_atom": 35, "magnetic_order": "none"}, "notes_on_the_results": {"notes": ["The field's first k-mesh was too coarse, so HSE06's response is from a finer one.", "Where the gap without exact exchange is narrow or closed, as it is here, HSE06's electronic permittivity can be far off.", "The remaining notes are on the crystal's structure and ground state.", "The crystal's relaxation moved far from the starting structure.", "The crystal's strongest bonds, judged by their lengths, formed layers before its relaxation, and now form a three-dimensional network.", "At its size, the gap in r²SCAN+rVV10 is typically 20 to 40% too narrow, by our tests, and can be under half the real one."]}, "run_times": {"this_property": ["HSE06 single point (20 atoms, 12 k-points): 41 s on 16 vCPUs (AMD EPYC).", "HSE06 DFPT permittivity and Born charges with their ground state (20 atoms, 12 k-points): 22 min on 32 vCPUs (AMD EPYC).", "r²SCAN DFPT permittivity and Born charges with their ground state (20 atoms, 12 k-points): 3.0 min on 16 vCPUs (AMD EPYC).", "r²SCAN DFPT permittivity and Born charges with their ground state (20 atoms, 32 k-points, further k-points of its own for the field's response): 2.3 min on 16 vCPUs (AMD EPYC).", "HSE06 DFPT permittivity and Born charges with their ground state (20 atoms, 42 k-points, further k-points of its own for the field's response): 13 min on 32 vCPUs (AMD EPYC).", "Together these used 21 vCPU-hours."]}}